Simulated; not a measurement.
{"formula": "Cs2K3AuP2", "space_group": "P6_3/mmc", "property": "Bader charges", "method": {"name": "r²SCAN+rVV10, with Bader's analysis of the density", "program": "our DFT code", "known_error": "In our tests on over 100 crystals, our DFT code's and VASP's mean charges of an element differed by 0.01 e in the median, and by about 0.3 e at most, in perchlorates, where our DFT code's match a calculation with all the electrons."}, "notes": ["A Bader charge is not an oxidation state: in a salt it's usually smaller, and in an alloy it also counts how the atoms share the space.", "Our own script averages the atoms' charges, and gives any maximum of the density on a bond between two like atoms of a non-metal or metalloid to those atoms.", "The values leave out spin–orbit coupling."], "caution": "The crystal's structure or ground state is in some doubt; see the notes after the results.", "values": {"mean_charges_e": {"Cs": 0.64, "K": 0.74, "Au": -0.77, "P": -1.37}, "mean_basin_volumes_Å3": {"Cs": 41.5, "K": 23.9, "Au": 36.4, "P": 42.7}}, "structure": {"cell": {"a": 5.679, "c": 20.013}, "sites": [["Cs", "4f", "1/3", "2/3", 0.0496], ["K", "2c", "1/3", "2/3", 0.25], ["K", "4e", 0, 0, 0.1554], ["Au", "2d", "1/3", "2/3", 0.75], ["P", "4f", "1/3", "2/3", 0.6311]], "relaxed_in": "r²SCAN+rVV10", "starting_structure": "a calculated one, made by putting other elements into a structure from the Materials Project or the Crystallography Open Database and relaxing it with the learned potential PET-OMat"}, "ground_state": {"method": "r²SCAN+rVV10", "program": "our DFT code", "energy_above_hull_meV_per_atom": 0, "magnetic_order": "none"}, "notes_on_the_results": {"notes": ["The remaining notes are on the crystal's structure and ground state.", "At its size, the gap in r²SCAN+rVV10 is typically 20 to 40% too narrow, by our tests, and can be under half the real one."]}, "run_times": {"this_property": ["Our DFT code, r²SCAN+rVV10 single point with Bader charges (16 atoms, 98 k-points): 51 s on 4 vCPUs (Intel Xeon)."]}}